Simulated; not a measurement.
{"formula": "TiNb", "space_group": "P2_1/m", "property": "relaxed structure and formation energy", "method": {"name": "r²SCAN", "program": "dft", "known_error": "On alloys and other crystals with few anions or none in our tests, it missed measured formation enthalpies by 0.05 eV per atom and volumes by 1.5% on average. Its competing phases and elements may have used any of our builds. Put on one zero, their energies agreed within 0.13 meV per atom in nine of ten, but about one magnetic run in fifty ended in another state."}, "notes": ["A learned potential took the relaxation's first steps, and DFT finished it. No distortion of lower symmetry was looked for, except any that an order of spins or orbitals brings, so the crystal may be unstable against one.", "The hull is built from a list of measured and predicted phases of these elements, in the same method. Most of those were relaxed by a learned potential and then loosely by DFT, which in a few left the potential's cell as it was.", "In our tests the cohesive energies of 22 transition metals missed by 0.4 eV per atom on average, and a compound carries its elements' errors in proportion.", "The states at the Fermi level are averaged over about 0.1 eV.", "A label such as Ti1 counts that element's sites, in the structure's order.", "The formation energy is relative to ω-Ti (lower in r²SCAN than its usual form) and bcc Nb."], "caution": "Some of these results are doubtful; see the notes after them.", "structure": {"cell": {"a": 5.717, "b": 4.608, "c": 8.419, "beta": 107.58}, "sites": [["Ti", "2e", 0.0207, 0.25, 0.0857], ["Ti", "2e", 0.1313, 0.25, 0.757], ["Ti", "2e", 0.5228, 0.25, 0.0898], ["Nb", "2e", 0.2865, 0.25, 0.4171], ["Nb", "2e", 0.627, 0.25, 0.7556], ["Nb", "2e", 0.7903, 0.25, 0.4219]], "relaxed_in": "r²SCAN", "before_relaxation": {"source": "a calculated one from the Open Quantum Materials Database", "space_group": "P2_1/m", "cell": {"a": 5.738, "b": 4.612, "c": 8.375, "beta": 107.56}, "sites": [["Ti", "2e", 0.0152, 0.25, 0.0855], ["Ti", "2e", 0.1293, 0.25, 0.7582], ["Ti", "2e", 0.5167, 0.25, 0.0882], ["Nb", "2e", 0.2882, 0.25, 0.4164], ["Nb", "2e", 0.6262, 0.25, 0.759], ["Nb", "2e", 0.7934, 0.25, 0.4193]]}}, "values": {"formation_energy_eV_per_atom": 0.039, "energy_above_hull_meV_per_atom": 39, "cohesive_energy_eV_per_atom": 5.52, "band_gap_eV": 0.0, "states_at_fermi_level_per_eV_per_atom": 1.19, "unenhanced_sommerfeld_coefficient_mJ_per_K2_per_mol_of_atoms": 2.81, "density_g_per_cm3": 6.63, "volume_Å3_per_atom": 17.62, "magnetic_order": "ferrimagnetic", "kind_of_order_is_decided_in_this_method": false, "net_moment_μB_per_formula_unit": 0.03, "dimensions_of_bonding": 3, "is_polar": false, "nearest_neighbours_Å": {"Ti–Ti": 2.69, "Ti–Nb": 2.74}, "neighbours": {"Ti1": "7 Ti at 2.69 to 3.02 Å and 5 Nb (4 at 2.74 to 3.09 and 1 at 3.46 Å)", "Ti2": "8 Nb at 2.84 to 3.32 Å and 6 Ti at 2.92 to 3.06 Å", "Ti3": "7 Ti at 2.72 to 3.06 Å and 5 Nb (4 at 2.75 to 3.05 and 1 at 3.42 Å)", "Nb1": "5 Ti (1 at 2.74 and 4 at 3.24 to 3.42 Å) and 9 Nb (7 at 2.77 to 2.93 and 2 at 3.34 Å)", "Nb2": "8 Ti at 2.84 to 3.09 Å and 6 Nb at 2.85 to 3.33 Å", "Nb3": "5 Ti (4 at 2.75 to 2.90 and 1 at 3.46 Å) and 9 Nb (4 at 2.77 to 2.87 and 5 at 3.22 to 3.33 Å)"}, "lowest_mixture_of_other_formulas": [{"formula": "Nb", "share_of_atoms": 0.5}, {"formula": "Ti", "share_of_atoms": 0.5}], "energy_above_that_mixture_meV_per_atom": 39}, "measured": ["Measured on Ti0.5Nb0.5 (alloy, Im-3m): Sommerfeld coefficient 10.66 mJ/(K²·mol of atoms) (low-temperature specific heat).", "Measured on Ti0.5Nb0.5 (alloy, Im-3m): Sommerfeld coefficient 10.66 mJ/(K²·mol of atoms) (normal state, low-temperature specific heat)."], "notes_on_the_results": {"notes": ["Another order lies about as low in the rougher runs, and the net moment is small, so the kind of order isn't decided.", "Another structure of this formula, one from the Materials Project in space group Cmmm, lies 8 meV per atom above the crystal.", "DFT often gives a metal weak moments that the real one lacks, so this one's may not be real."]}, "run_times": {"relaxation_and_ground_state": ["The learned potential PET-MAD, first guess at the structure, which DFT may not use (12 atoms): 8 s on 4 vCPUs (Intel Xeon).", "r²SCAN single point, 2 runs (12 atoms): 16 s (160 k-points, light settings) and 25 s (48 k-points, spin-polarised) on 4 vCPUs (AMD EPYC).", "r²SCAN single point, 57 runs: from 10 s (12 atoms, 160 k-points, spin-polarised, light settings) to 91 s (24 atoms, 80 k-points, spin-polarised, light settings) on 16 vCPUs, summing to 32 min.", "r²SCAN relaxation, 3 runs: from 20 s (12 atoms, 200 k-points, 6 steps) to 1.9 min (24 atoms, 210 k-points, spin-polarised, 6 steps) on 16 vCPUs (AMD EPYC), summing to 2.9 min.", "r²SCAN single point with band energies (12 atoms, 420 k-points, bands at 276 k-points, spin-polarised): 53 s on 16 vCPUs (AMD EPYC).", "Together these used 9.7 vCPU-hours."]}}